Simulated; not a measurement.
{"formula": "Mg3Pt12Sb", "space_group": "P4/mmm", "property": "Mössbauer parameters", "of": {"nucleus": "121Sb"}, "method": {"name": "r²SCAN", "program": "dft", "known_error": "In our tests its isomer shifts missed 16 measured ones by 0.5 mm/s on average, and its quadrupole couplings missed 83 measured ones of various elements, three of them Sb's, by 10% in the median."}, "notes": ["The parameters are for atoms at rest. Velocities are for the γ ray of 37.13 keV. The coupling is eQVzz, for the ground level's tabulated quadrupole moment Q of −543 mb (Stone, IAEA, INDC(NDS)-0833, 2021).", "The isomer shift is against InSb, from the density at the nucleus by a straight line that is fitted to the measured shifts of 16 sites. In our tests that line put InSb itself at +0.47 mm/s, and not at zero. How well it ranks similar crystals hasn't been tested.", "Spin–orbit coupling is left out, which can move the gradients at and beside Pt and Sb. In our tests it moved some heavy elements' by next to nothing, and Bi's in Bi₂Se₃ by over half."], "values": {"sites": {"Sb": {"isomer_shift_mm_per_s": -0.04, "quadrupole_coupling_mm_per_s": -2.68, "Vzz_1e21_V_per_m2": 6.11, "asymmetry": 0, "Vzz_axis": "along c"}}}, "structure": {"cell": {"a": 3.945, "c": 15.935}, "sites": [["Mg", "1a", 0, 0, 0], ["Mg", "2g", 0, 0, 0.2439], ["Pt", "1c", 0.5, 0.5, 0], ["Pt", "1d", 0.5, 0.5, 0.5], ["Pt", "2h", 0.5, 0.5, 0.2458], ["Pt", "4i", 0, 0.5, 0.1225], ["Pt", "4i", 0, 0.5, 0.3682], ["Sb", "1b", 0, 0, 0.5]], "relaxed_in": "r²SCAN", "starting_structure": "a calculated one from the Alexandria database"}, "ground_state": {"method": "r²SCAN", "program": "dft", "energy_above_hull_meV_per_atom": 20, "magnetic_order": "none"}, "notes_on_the_results": {"notes": ["By Löwdin's projections, Sb's valence shell holds 1.72 s and 3.10 p electrons, of which the p orbital along the axis of Vzz holds 1.02 electrons, and the two across it 1.04 each on average. These counts move charge from anions to cations, so they compare only between sites with like neighbours, and to about 0.03 electron. In our tests an imbalance of under 0.2 electron followed the gradient poorly. In a few test crystals an s electron was worth about −19 mm/s of shift, and a p electron +1."]}, "run_times": {"this_property": ["r²SCAN single point with electric field gradients (16 atoms, 768 k-points): 17 s on 16 vCPUs (AMD EPYC).", "r²SCAN single point with electric field gradients (16 atoms, 392 k-points): 36 s on 4 vCPUs (AMD EPYC).", "r²SCAN single point (16 atoms, 864 k-points): 27 s on 16 vCPUs (AMD EPYC).", "Together these used 14 vCPU-minutes."]}}